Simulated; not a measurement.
{"formula": "Fe2HCl6", "space_group": "P-1", "property": "relaxed structure and formation energy", "method": {"name": "r²SCAN+U+rVV10 (U = 2.5 eV on Fe)", "program": "dft", "known_error": "On molecular and organic crystals with hydrogen in our tests, none with a Hubbard U, it put 14 formation energies 0.1 eV per atom below their measured enthalpies, and made volumes 5% too small, on average. Its competing phases and elements may have used any of our builds. Put on one zero, their energies agreed within 0.13 meV per atom in nine of ten, but about one magnetic run in fifty ended in another state."}, "notes": ["A learned potential took the relaxation's first steps, and DFT finished it. No distortion of lower symmetry was looked for, except any that an order of spins or orbitals brings, so the crystal may be unstable against one.", "The hull is built from a list of measured and predicted phases of these elements, in the same method. Most of those were relaxed by a learned potential and then loosely by DFT, which in a few left the potential's cell as it was.", "The energies of the metals with a U, and of O₂, F₂ and Cl₂, each have a shift that is fitted to measured formation enthalpies.", "A label such as Fe1 counts that element's sites, in the structure's order.", "The formation energy is relative to Fe's fitted energy, H₂ molecules and Cl₂'s fitted energy.", "Our list of phases has no other structure of this formula, so none was compared.", "In our tests on five chlorides and bromides, the gap in r²SCAN with a U was up to 1.5 eV too narrow.", "r²SCAN+U+rVV10 can choose the wrong magnetic order, or give one to a crystal that really has none.", "With a U, an order of the d orbitals can distort a crystal far more than it really does."], "caution": "Some of these results are doubtful; see the notes after them.", "values": {"formation_energy_eV_per_atom": -0.894, "energy_above_hull_meV_per_atom": 108, "band_gap_eV": 1.61, "gap_is_direct": false, "least_direct_gap_eV": 1.99, "density_g_per_cm3": 2.48, "volume_Å3_per_atom": 24.19, "magnetic_order": "ferrimagnetic", "kind_of_order_is_decided_in_this_method": false, "net_moment_μB_per_formula_unit": 1.0, "dimensions_of_bonding": 1, "is_polar": false, "nearest_neighbours_Å": {"H–Cl": 1.32, "Fe–Cl": 2.14}, "neighbours": {"Fe1": "4 Cl at 2.17 to 2.45 Å [FeCl₄ tetrahedron, uneven bonds, angles 98 to 127°]", "Fe2": "4 Cl at 2.14 to 2.28 Å [FeCl₄ tetrahedron, angles 106 to 116°]", "H": "1 Cl at 1.32 Å, facing 1 Cl at 2.13 Å (Cl–H···Cl 164°)", "Cl1 and Cl6": "2 Fe at 2.26 to 2.39 Å (105 to 107° apart)", "Cl2": "1 H at 2.13 Å (bonded to another atom) and 1 Fe at 2.19 Å", "Cl3 and Cl5": "1 Fe at 2.14 to 2.17 Å", "Cl4": "1 H at 1.32 Å and 1 Fe at 2.45 Å"}, "shortest_distances_of_other_pairs_Å": {"Fe–Fe": 3.69}, "lowest_mixture_of_other_formulas": [{"formula": "FeCl3", "space_group": "R-3", "share_of_atoms": 0.444, "formation_energy_eV_per_atom": -1.054, "structure_is_from": "the Materials Project"}, {"formula": "FeCl2", "space_group": "C2/m", "share_of_atoms": 0.333, "formation_energy_eV_per_atom": -1.217, "structure_is_from": "the Materials Project"}, {"formula": "HCl", "space_group": "Cmc2_1", "share_of_atoms": 0.222, "formation_energy_eV_per_atom": -0.576, "structure_is_from": "the Materials Project"}], "energy_above_that_mixture_meV_per_atom": 108}, "structure": {"cell": {"a": 6.413, "b": 8.129, "c": 8.473, "alpha": 84.47, "beta": 83.67, "gamma": 84.53}, "sites": [["Fe", "2i", 0.1843, 0.1403, 0.2835], ["Fe", "2i", 0.304, 0.7164, 0.9], ["H", "2i", 0.2491, 0.7677, 0.2932], ["Cl", "2i", 0.1271, 0.9505, 0.7991], ["Cl", "2i", 0.1337, 0.6285, 0.1264], ["Cl", "2i", 0.1369, 0.286, 0.4875], ["Cl", "2i", 0.3579, 0.8672, 0.3608], ["Cl", "2i", 0.3611, 0.5449, 0.7209], ["Cl", "2i", 0.3833, 0.2057, 0.0399]], "relaxed_in": "r²SCAN+U+rVV10 (U = 2.5 eV on Fe)", "before_relaxation": {"source": "a calculated one from the Alexandria database", "space_group": "C2/c", "cell": {"a": 13.209, "b": 13.399, "c": 6.363, "beta": 100.89}, "sites": [["Fe", "8f", 0.2044, 0.082, 0.3091], ["H", "4e", 0, 0.2031, 0.25], ["Cl", "8f", 0.0978, 0.2058, 0.1451], ["Cl", "8f", 0.1351, 0.3857, 0.6627], ["Cl", "8f", 0.1557, 0.0683, 0.6414]]}}, "notes_on_the_results": {"notes": ["The crystal's relaxation moved far from the starting structure.", "The crystal's relaxation began in space group C2/c with 18 atoms in the primitive cell, and didn't keep that symmetry.", "Through its 4 Cl, each Fe shares corners with 2 Fe (Fe–Cl–Fe 105 to 107°).", "The strongest bonds, judged by their lengths, form chains, and the shortest contact between those is H–Cl at 2.13 Å. Between atoms other than H it is Cl–Cl at 3.42 Å.", "The magnetic order is undecided, since the lowest states are too close to rank with confidence.", "Occupations of the d shells' natural orbitals, out of 1 for each spin, with U = 2.5 eV on Fe: Fe2, majority 1.00 × 3, 0.99 × 2 and minority 0.26 × 2, 0.23, 0.14, 0.11; Fe1, majority 1.00 × 2, 0.99 × 3 and minority 0.99, 0.13, 0.10, 0.08, 0.04.", "The electrons with a U may settle in several states, and this is the lowest that a search found in this cell. The orbitals with a U have less symmetry than the starting structure, and the atoms were free to follow.", "The band gap runs from the top of the valence bands at the zone-boundary point k = (0, 0.5, 0.5) in the majority spin to the bottom of the conduction bands at the zone-boundary point k = (0.5, 0, 0) in the other. The least direct gap within one spin lies at the zone-boundary point k = (0.5, 0.5, 0.5). Here k is in the reciprocal axes of the conventional cell."]}, "run_times": {"relaxation_and_ground_state": ["The learned potential PET-OMat, first guess at the structure, which DFT may not use (18 atoms): 15 s on 4 vCPUs (Intel Xeon).", "r²SCAN+U+rVV10 single point (18 atoms, 24 k-points, spin-polarised): 52 s on 16 vCPUs (Intel Xeon).", "r²SCAN+U+rVV10 search for the lowest filling of the orbitals, 3 runs (18 atoms, spin-polarised, light settings): from 4.4 min (8 k-points) to 11 min (9 k-points) on 4 vCPUs (Intel Xeon), summing to 21 min.", "r²SCAN+U+rVV10 single point, 51 runs (spin-polarised): from 7 s (18 atoms, 18 k-points, light settings) to 51 s (36 atoms, 9 k-points, light settings) on 16 vCPUs, summing to 16 min.", "r²SCAN+U+rVV10 single point (18 atoms, 18 k-points, light settings): 12 s on 4 vCPUs (Intel Xeon).", "r²SCAN+U+rVV10 relaxation, 10 runs (spin-polarised): from 30 s (18 atoms, 24 k-points, 6 steps) to 3.2 min (36 atoms, 48 k-points, 2 steps) on 16 vCPUs (Intel Xeon), summing to 17 min.", "r²SCAN+U+rVV10 single point with band energies, 3 runs (18 atoms, 96 k-points, spin-polarised): from 23 s (bands at 119 k-points) to 36 s (bands at 68 k-points) on 16 vCPUs, summing to 84 s.", "Together these used 11 vCPU-hours."]}}